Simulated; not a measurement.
{"formula": "Ti3AuAl2", "space_group": "Cmmm", "property": "altermagnetism and spin splitting", "method": {"name": "r²SCAN", "program": "dft", "known_error": "Its classing of a given order agreed with a second analysis for all 137 antiferromagnets in our tests, so it is as sure as the calculated order and structure."}, "notes": ["In the calculated order, spins are parallel out to 4.00 Å, and opposed in all of the Ti1–Ti1 pairs at 4.23 Å and in all of the Ti2–Ti2 pairs at 4.23 Å. An element's sites are numbered as they come in the structure. The real crystal's pattern can be another.", "The values leave out spin–orbit coupling.", "The remaining notes are on the crystal's structure and ground state.", "r²SCAN can give a metal moments that are too large, or that the real one lacks, and can choose the wrong order."], "structure": {"cell": {"a": 3.922, "b": 11.832, "c": 4.229}, "sites": [["Ti", "2a", 0, 0, 0], ["Ti", "4i", 0, 0.331, 0], ["Au", "2c", 0.5, 0, 0.5], ["Al", "4j", 0, 0.1622, 0.5]], "relaxed_in": "r²SCAN", "starting_structure": "a calculated one from the Open Quantum Materials Database"}, "values": {"is_altermagnet": false, "largest_spin_moment_within_a_sphere_μB": 0.89}, "ground_state": {"method": "r²SCAN", "program": "dft", "energy_above_hull_meV_per_atom": 0, "magnetic_order": "antiferromagnetic"}, "notes_on_the_results": {"notes": ["It isn't an altermagnet, since a translation takes one spin's atoms to the other's, which makes the two spins' bands the same at every k-point. None of the orders that were searched is one."]}}